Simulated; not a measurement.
{"formula": "Cu2CoSnS4", "space_group": "I-42m", "property": "dielectric response", "method": {"name": "r²SCAN finite displacements for the vibrations and the Born charges, by forces and Berry phases, and PBEsol+U (U = 3.32 eV on Co) perturbation theory for the electronic permittivity, at 0 K, in its magnetic order and averaged over that order's domains", "program": "dft", "known_error": "In our tests on magnetic insulators, nearly all with a U, PBEsol's electronic permittivity on its own structures was typically 17% above the measured one (17 crystals, whose mean errors ran from 5 to 40%), and in CrN, where it stood in as it does here, both permittivities were about 35% above those of one measured film."}, "notes": ["The indices and the reflectance, at normal incidence, hold well below the gap and above the vibrations, and the polarisability is by Clausius and Mossotti's relation. A single permittivity is a mean over directions, and the single index and the reflectance follow from the mean electronic permittivity. The principal indices are listed lowest first, and the birefringence is their spread.", "Tensors have x along a and y in the plane of a and b, and a Born tensor is that of the atom at its site's listed position, with a row for each direction of the field.", "The listed frequencies are harmonic, at Γ and transverse, with each degenerate set given once. Stability away from Γ wasn't calculated.", "The static permittivity is for a cell that keeps its shape, so it leaves out any part from a piezoelectric strain.", "The values leave out spin–orbit coupling.", "The remaining notes are on the crystal's structure and ground state.", "r²SCAN can choose the wrong magnetic order, or give one to a crystal that really has none."], "caution": "Some of these results are doubtful; see the notes after them.", "values": {"static_permittivity": 14.6, "electronic_permittivity": 12.8, "ionic_permittivity": 1.83, "refractive_index": 3.58, "principal_refractive_indices": [3.541, 3.541, 3.659], "birefringence": 0.119, "reflectance_below_the_gap": 0.317, "electronic_polarisability_Å3_per_formula_unit": 29.5, "static_permittivity_tensor": [[14.7, 0, 0], [0, 14.7, 0], [0, 0, 14.6]], "electronic_permittivity_tensor": [[12.5, 0, 0], [0, 12.5, 0], [0, 0, 13.4]], "born_charges_e": [{"site": "Cu", "mean": 0.62, "tensor": [[0.68, 0.15, 0], [-0.15, 0.68, 0], [0, 0, 0.5]]}, {"site": "Co", "mean": 1.33, "tensor": [[1.49, 0, 0], [0, 1.49, 0], [0, 0, 1.01]]}, {"site": "Sn", "mean": 3.24, "tensor": [[3.45, 0, 0], [0, 3.45, 0], [0, 0, 2.82]]}, {"site": "S", "mean": -1.45, "tensor": [[-1.57, -0.68, -0.01], [-0.68, -1.57, -0.01], [0.19, 0.19, -1.2]]}], "infrared_active_frequencies_cm-1": [83, 109, 111, 158, 168, 253, 306, 312, 329, 343], "permittivity_that_each_adds": [0.08, 0.07, 0.1, 0.02, 0.06, 0.47, 0.23, 0.24, 0.51, 0.04], "other_optical_frequencies_cm-1": [89, 282, 288, 305, 316], "highest_polar_longitudinal_frequency_cm-1": 345}, "structure": {"cell": {"a": 5.382, "c": 10.712}, "sites": [["Cu", "4d", 0, 0.5, 0.25], ["Co", "2a", 0, 0, 0], ["Sn", "2b", 0, 0, 0.5], ["S", "8i", 0.2369, 0.2369, 0.1315]], "relaxed_in": "r²SCAN", "starting_structure": "a measured one from the Crystallography Open Database"}, "ground_state": {"method": "r²SCAN", "program": "dft", "energy_above_hull_meV_per_atom": 0, "magnetic_order": "antiferromagnetic"}, "notes_on_the_results": {"notes": ["Perturbation theory here doesn't take r²SCAN with spin, so the electronic permittivity is PBEsol+U's, on the same structure. HSE06 gave no electronic permittivity. The response to a field didn't converge with the k-points of our usual mesh, and no finer one was run. So PBEsol stood in for HSE06, with a U of 3.32 eV on Co. In our tests PBEsol+U's value was 8 to 34% above HSE06's in seven magnets, and 81% in one with a narrow gap, so it doesn't compare well with another crystal's in HSE06.", "Of the 1.83 that the ions add to the mean permittivity, 0.51 comes from the vibration at 329 cm⁻¹ (kinetic energy 83% S and 16% Sn), 0.47 from that at 253 cm⁻¹ (73% S and 22% Cu) and 0.24 from that at 312 cm⁻¹ (59% S and 32% Co). The lowest vibration that adds 0.1 or more is at 111 cm⁻¹ (48% Sn, 33% Co and 17% S), and adds 0.10. The polar vibrations' mean frequency, weighted by what each adds and taken over inverse squares, is 225 cm⁻¹. That leaves out those under 109 cm⁻¹, which together add only 0.08.", "The lowest optical vibration's kinetic energy is 48% Cu, 27% Sn and 16% S, and the highest one's 86% S and 10% Sn.", "With so narrow a gap the electronic permittivity can be far off.", "For comparison, the crystal was relaxed again and calculated wholly in PBEsol, with a U of 3.32 eV on Co. Its volume there is 1.9% smaller. That gives a mean electronic permittivity of 13.14 and a static one of 15.0, with the lowest vibration at 80 cm⁻¹. That relaxation, and any run in PBEsol with phonons or Berry phases, count in this record's times, but not in its values.", "The remaining notes are on the crystal's structure and ground state.", "Without a U, the gap in r²SCAN of a compound with moments on an open d shell can be several times too narrow."]}, "run_times": {"this_property": ["r²SCAN finite-difference Γ-point phonons with their ground state (16 atoms, 128 k-points, spin-polarised): 30 min on 16 vCPUs (AMD EPYC).", "r²SCAN single point with Berry-phase polarisation, 25 runs (16 atoms, 7×7×7 k-mesh, spin-polarised): 5.8 to 11 min each on 16 vCPUs, summing to 3.4 h.", "HSE06 single point (16 atoms, 30 k-points, spin-polarised): 63 s on 16 vCPUs (AMD EPYC).", "HSE06 DFPT permittivity and Born charges with their ground state (16 atoms, 30 k-points, spin-polarised): 38 min on 32 vCPUs (AMD EPYC).", "PBEsol+U single point, 6 runs (16 atoms, spin-polarised): from 10 s (25 k-points, light settings) to 37 s (30 k-points) on 4 vCPUs, summing to 1.7 min.", "PBEsol+U single point, 3 runs (16 atoms, spin-polarised): from 12 s (128 k-points) to 18 s (192 k-points) on 16 vCPUs (AMD EPYC), summing to 42 s.", "PBEsol+U search for the lowest filling of the orbitals, 3 runs (16 atoms, 15 k-points, spin-polarised, light settings): 16 to 23 s each on 4 vCPUs, summing to 58 s.", "PBEsol+U single point with band energies, 4 runs (16 atoms, spin-polarised): from 23 s (144 k-points, bands at 21 k-points) to 45 s (128 k-points, bands at 142 k-points) on 16 vCPUs, summing to 2.2 min.", "PBEsol+U DFPT permittivity and Born charges with their ground state (16 atoms, 128 k-points, spin-polarised): 13 min on 32 vCPUs (AMD EPYC).", "PBEsol+U relaxation (16 atoms, 64 k-points, spin-polarised, 5 steps): 17 s on 16 vCPUs (AMD EPYC).", "PBEsol+U DFPT Γ-point phonons, permittivity and Born charges with their ground state (16 atoms, 144 k-points, spin-polarised): 36 min on 32 vCPUs (AMD EPYC).", "Together these used 109 vCPU-hours."]}}